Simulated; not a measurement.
{"formula": "HfPdSn", "space_group": "F-43m", "property": "Seebeck coefficient against doping and temperature", "of": {"carriers": "holes"}, "method": {"name": "Boltzmann equation at a constant relaxation time, on r²SCAN's bands with spin–orbit coupling", "program": "The DFT code and BoltzTraP2 26.3.1", "known_error": "In our tests on 18 doped crystals with gaps under 1 eV in r²SCAN, it missed 76 measured coefficients by 24 μV/K in the median, and nine in ten by under 100."}, "notes": ["BoltzTraP2 interpolated the bands from 167 k-points that symmetry leaves distinct, and misses further points near the edges by about 2 meV.", "In an intermetallic compound of a transition metal, HSE06 can make the gap far too wide.", "The undoped values hang on the gap, and the coefficient above all on the assumption that electrons and holes have the same relaxation time. At 300 K they hold only for a perfect crystal, since a real one's defects can outnumber so few carriers.", "Each mass is that of one parabolic band with as many holes and the same conductivity or Seebeck coefficient. Those are of the holes alone, and count the undoped crystal's own among them.", "While one sign of carrier conducts, the coefficient depends on how the relaxation time changes with energy, and not on its length. The second set of values has scattering in proportion to the density of states, which in doped crystals missed measurements by more, nearly always falling short, and sometimes had the wrong sign.", "The highest power factor is sought among the dopings of 10¹⁷ to 10²¹ per cm³ that give the coefficient the carriers' own sign, and leave the Fermi level within 0.5 eV of the gap.", "Doping only moves the Fermi level in the static crystal's bands, which is crude at 10²¹ per cm³. Phonon drag and polarons are left out, and whether the crystal can be so doped or so heated isn't calculated.", "The remaining notes are on the crystal's structure and ground state.", "In an intermetallic compound, boride, carbide or silicide of a transition metal, the gap in r²SCAN can be too wide as well as too narrow."], "caution": "Some of these results are doubtful; see the notes after them.", "structure": {"cell": {"a": 6.323}, "sites": [["Hf", "4a", 0, 0, 0], ["Pd", "4c", 0.25, 0.25, 0.25], ["Sn", "4b", 0.5, 0.5, 0.5]], "relaxed_in": "r²SCAN", "starting_structure": "a measured one from the Crystallography Open Database"}, "values": {"net_doping_per_cm3": [1e+18, 1e+19, 1e+20, 1e+21], "seebeck_coefficient_microvolt_per_K": {"300 K": [581, 384, 194, 53], "600 K": [96, 424, 270, 98], "900 K": [-19, 98, 296, 135]}, "seebeck_coefficient_with_scattering_by_density_of_states_microvolt_per_K": {"300 K": [542, 346, 162, 35], "600 K": [-19, 371, 235, 68], "900 K": [-83, 20, 249, 96]}, "conductivity_over_relaxation_time_1e18_per_ohm_m_s": {"300 K": [0.04, 0.4, 4.0, 40], "600 K": [0.15, 0.42, 3.9, 39], "900 K": [1.2, 1.2, 4.0, 37]}, "undoped_seebeck_coefficient_microvolt_per_K": {"300 K": -107, "600 K": -50, "900 K": -33}, "undoped_seebeck_coefficient_with_scattering_by_density_of_states_microvolt_per_K": {"300 K": -319, "600 K": -148, "900 K": -94}, "undoped_conductivity_over_relaxation_time_1e18_per_ohm_m_s": {"300 K": 0.00061, "600 K": 0.15, "900 K": 1.2}, "undoped_carriers_of_each_sign_per_cm3": {"300 K": 6600000000000000.0, "600 K": 1.7e+18, "900 K": 1.4e+19}, "fermi_level_below_the_valence_band_top_eV": {"300 K": [-0.11, -0.05, 0.02, 0.19], "600 K": [-0.23, -0.15, -0.03, 0.18], "900 K": [-0.25, -0.22, -0.09, 0.16]}, "conductivity_mass_in_electron_masses": {"300 K": [0.71, 0.71, 0.71, 0.71], "600 K": [0.71, 0.71, 0.71, 0.73], "900 K": [0.73, 0.73, 0.73, 0.75]}, "seebeck_mass_in_electron_masses": {"300 K": [2.0, 2.0, 2.0, 1.8], "600 K": [1.9, 1.9, 1.9, 1.8], "900 K": [1.8, 1.8, 1.8, 1.8]}, "highest_power_factor_over_relaxation_time_1e10_W_per_m_K2_s": {"300 K": 16, "600 K": 41, "900 K": 68}, "doping_at_that_power_factor_per_cm3": {"300 K": 2e+20, "600 K": 5e+20, "900 K": 8e+20}, "seebeck_coefficient_at_that_power_factor_microvolt_per_K": {"300 K": 137, "600 K": 144, "900 K": 148}, "gap_of_these_bands_eV": 0.47}, "ground_state": {"method": "r²SCAN", "program": "dft", "energy_above_hull_meV_per_atom": 0, "magnetic_order": "none"}, "notes_on_the_results": {"notes": ["The undoped crystal's own electrons and holes change the coefficient by 10 μV/K or more up to 10¹⁹ per cm³ at 600 K and up to 10²⁰ at 900 K, and the second set's often at heavier doping and lower temperature too. Those values, of which some even have their sign reversed, hang on the gap, and on giving electrons and holes the same relaxation time. HSE06 gives these bands a gap of 0.57 eV.", "The bands have a gap of 0.47 eV, against a gap of 0.48 eV without spin–orbit coupling.", "Within 0.3 eV of their top, the valence bands have maxima at Γ (one valley, shared by 3 bands)."]}, "run_times": {"this_property": ["r²SCAN+SOC single point with band energies, 4 runs (3 atoms, 7×7×7 k-mesh): from 8 s (bands at 5 k-points) to 22 s (bands at 87 k-points) on 4 vCPUs (AMD EPYC), summing to 62 s.", "BoltzTraP2, band interpolation and Boltzmann transport (3 atoms, 10 bands, 167 irreducible k-points): 22 s on 4 vCPUs (AMD EPYC).", "BoltzTraP2, band interpolation and search for valleys (3 atoms, 10 bands, 167 irreducible k-points): 28 s on 4 vCPUs (AMD EPYC).", "Together these used 7.5 vCPU-minutes."]}}